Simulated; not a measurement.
{"formula": "Ag2Te2S", "space_group": "C2/m", "property": "surface energy and work function", "of": {"face": "(0 0 1)", "termination": "S, with Ag at 0.53 Å beneath it as cut"}, "method": {"name": "r²SCAN+rVV10 on a slab", "program": "dft", "known_error": "In our r²SCAN tests, work functions were 0.2 eV too low on average and up to 0.7 (37 faces of 16 crystals), and five elements' mean surface energies within 21% of measurement; compounds' are untested."}, "notes": ["The surface stress is rough: in our test on one face of a metal, it went from 0.8 to 1.9 N/m with the mesh and the thickness.", "The cut breaks 5.4 Ag–S (2.65 Å), 5.4 Ag–Te (3.37 Å) and 2.7 Ag–Ag (2.83 Å) bonds per nm², for the two new faces together.", "The slab is bare and stoichiometric. A learned potential (PET-OMat) chose its cut and starting positions, from which r²SCAN+rVV10 relaxed it. A reconstruction may have been missed, and no other thickness was tried.", "The values leave out spin–orbit coupling."], "caution": "Some of these results are doubtful; see the notes after them.", "values": {"surface_energy_J_per_m2": 0.35, "work_function_eV": 5.07, "tensile_surface_stress_averaged_over_directions_N_per_m": 0.4, "outer_atoms_move_out_from_slab_middle_A": {"S": -0.1}}, "structure": {"cell": {"a": 17.486, "b": 4.257, "c": 7.186, "beta": 90.81}, "sites": [["Ag", "4i", 0.0667, 0, 0.1145], ["Ag", "4i", 0.3352, 0, 0.3199], ["Te", "4i", 0.0525, 0, 0.6458], ["Te", "4i", 0.2753, 0, 0.6987], ["S", "4i", 0.3653, 0, 0.9591]], "relaxed_in": "r²SCAN+rVV10", "starting_structure": "a calculated one from the Alexandria database", "slab": {"atoms": 20, "thickness_A": 14.4, "surface_cell": {"a": 4.26, "b": 9.0, "gamma": 76.3}}}, "ground_state": {"method": "r²SCAN+rVV10", "program": "dft", "energy_above_hull_meV_per_atom": 72, "magnetic_order": "none"}, "notes_on_the_results": {"notes": ["The atoms of so soft a crystal can stay where the learned potential left them, with forces under the limit, so the outer atoms' moves are unsure."]}, "run_times": {"this_property": ["The learned potential PET-OMat, first guess at the structure, which DFT may not use (10 atoms): 9 s on 4 vCPUs (Intel Xeon).", "The learned potential PET-OMat, screening and relaxations of candidate slabs, 3 runs (at most 112 atoms): from 75 s (1 face) to 6.2 min (14 faces) on 16 vCPUs (AMD EPYC), summing to 9.3 min.", "r²SCAN+rVV10 relaxation in a fixed cell, 3 runs (cell with vacuum): from 56 s (20 atoms, 45 k-points, 7 steps) to 7.1 min (50 atoms, 18 k-points, 14 steps) on 16 vCPUs, summing to 9.6 min.", "r²SCAN+rVV10 single point (20 atoms, 91 k-points, cell with vacuum): 4 s on one H100 GPU.", "r²SCAN+rVV10 single point, 5 runs: from 28 s (10 atoms, 910 k-points) to 2.0 min (20 atoms, 448 k-points) on 16 vCPUs, summing to 6.3 min.", "Together these used 6.7 vCPU-hours and 4 s of an H100.", "These runs were for 3 cuts of its faces together."]}}